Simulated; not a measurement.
{"fragment": "MoI4", "formula": "MoI4", "covered_by": "CO*, 12 in the cell, or 10.7 a nm²", "face": "Mo(110)", "about": "Part of a network of reactions for the thermal atomic layer deposition of Mo on itself. The slab was cut from the crystal at rev-vdW-DF2's lattice (a = 3.149 Å), and is 6.7 Å thick, with its lowest 50% of atoms held. In rev-vdW-DF2's tests of this slab with Cl, CO and an adatom, a finer k-mesh than the energies' moved an energy of adsorption by up to 0.03 eV (1.5%), a wider cell (where the site was the same) by 0.02 eV (0.8%), and more held layers by 0.02 eV (0.9%), where the percentages are of those energies' mean size. ", "method": "Plane-wave PAW DFT in our DFT code. rev-vdW-DF2 made the structures and vibrations, from starts that learned potentials proposed, and r²SCAN+rVV10, optB88-vdW and RPBE are single points on those structures. optB88-vdW is close kin to rev-vdW-DF2, so their agreement shows little. RPBE has no dispersion, so it binds large fragments too weakly, to the slab and to each other. A star marks what is adsorbed. Energies are electronic, with no zero-point energy unless they say so. PET-MAD ran with D3 dispersion. The slab is Mo64, with its lowest 32 atoms held, in a cell of 1.12 nm² by 30 Å, with a dipole correction. Its k-mesh is 2×2 shifted for structures and 3×3 for energies, which are extrapolated from a Gaussian smearing of 0.2 eV. Each energy had a search for lower electronic states. rev-vdW-DF2's also tested for a magnet, and the other methods have spin only where it found one. In a bond or a structure the slab's atoms are marked (s) and the layer's (l), and z is from the slab's highest atom under the layer alone. Atoms count as bonded within 1.22 times the sum of their covalent radii plus 0.1 Å, and hollows of different stacking aren't told apart. Wavenumbers are with the slab held still, so by the reduced mass the stretch of a bond to one of its atoms is too low, by up to about half where that atom is much the lighter. The layer is held still too, so the stretch of a heavy atom's bond to one of its light atoms can be several times too low. The layer's copies are spectators, and whatever the equation names is added to them. Every structure has that same count, which stay whole on the slab but are arranged anew, and its energy is taken against the layer alone, as its own search arranged it, which needn't be the lowest way. What is added can squeeze the spectators into the rest of a small cell, which can cost more than on a wide face at this coverage. Only a metal atom that is added, bare or in a complex, may bond to spectators, and not if one of its ligands is their like. Any other bond to one counts as another species, and so as another step. Whether such a layer would form, or last at a process's temperature, isn't tested here.", "the_layer_alone_in_rev-vdW-DF2": {"copies_by_their_bonds": {"C to 1 Mo": 8, "C to 3 Mo": 4}}, "known_errors": ["Against 9 binding energies of H, O and small molecules on Ru, Rh and Ir, derived from measurements, the mean absolute error was 0.33 eV (29% of the mean size) in rev-vdW-DF2, 0.49 (43%) in r²SCAN+rVV10, 0.33 (29%) in optB88-vdW and 0.29 (25%) in RPBE. In rev-vdW-DF2, all of them were too strong. RPBE's error is mostly that of NH₃ and two alkanes, which it binds too weakly or not at all. In rev-vdW-DF2, 7 differences between them of over 0.2 eV (0.61 on average) were 25% off, and 100% had the right sign. So rev-vdW-DF2 missed our pass mark (0.2 eV and 25%, with differences under 50% off and 85% right in sign). Trends between faces are barely tested. No measured case had a halogen, a precursor or a large ligand, or was on Mo or a compound.", "In all 26 whole reactions that were checked against tabulated enthalpies (of metal halides, carbonyls and RuO₄), all four methods put the way from the gaseous precursor to the film too far uphill, by a mean 1.6 to 1.9 eV a molecule (47% to 57% of the mean size). Their spread doesn't show this error, and how it's shared among the steps is unknown.", "That check is of clean faces. Among spectators only two values were checked, water's binding among O on Ru and CO's barrier to burning among O on Rh (with 0.44 of a layer, against the measured 0.5), and the mean absolute error was 0.18 eV (20% of the mean size) in rev-vdW-DF2, 0.33 (37%) in r²SCAN+rVV10, 0.18 (21%) in optB88-vdW and 0.27 (30%) in RPBE. These are too few for a pass.", "A lower arrangement may exist. A fragment that is no step's reactant has seldom had such a start.", "Of 161 random states and tops on covered faces, a search twice as long from another seed found one lower by over 0.1 eV for 29 (18%), by 1.12 eV at most, and only a higher one for 25. It found one for 1 of the 2 that had none.", "In 14 random cases with no spin in the narrower cells, VASP's r²SCAN+rVV10 gave the saddles' heights over their two ends within 0.008 eV of this program's on average (1.0% of their mean size), and 0.04 eV at worst."], "search": "The learned potential PET-MAD relaxed 56 starts, and then 32 changes to the lowest. The starts brought the free molecule down onto the layer or into a hole in it, so a lower form may lie behind a barrier. Some were set aside, as it broke up (9 starts). Another learned potential relaxed the lowest again. DFT relaxed 6 of the proposed structures.", "reaction": "MoI4(g) → MoI4*", "its_energy_eV": {"covered": {"rev-vdW-DF2": -1.3, "r²SCAN+rVV10": -1.32, "optB88-vdW": -1.19, "RPBE": 1.43, "range": "2.75 eV, 210% of their mean size (0.13 eV without RPBE)", "signs": "differ, but only by RPBE's"}}, "in_rev-vdW-DF2": {"bonded": "I to 3 Mo; Mo to a spectator's O (×2)", "bonds_to_the_slab_Å": {"I3–Mo(s)": [2.83, 2.84, 2.9]}, "own_bonds_Å": {"Mo1–I2": 2.58, "Mo1–I3": 3.25, "Mo1–I4": 2.62, "Mo1–I5": 2.59}, "bader_charge_e": 0.74, "bader_charges_e": {"Mo1": 1.46, "I2": -0.12, "I3": -0.22, "I4": -0.22, "I5": -0.16}, "work_function_eV": {"the_layer_alone": 6.63, "with_it": 5.58}, "moment_of_the_cell_μB": 0.86, "wavenumbers_cm-1": "21 27 37 56 57 65 73 82 97 105 121 139 234 241 272", "to_the_nearest_spectators_Å": ["Mo1–O(l) 1.91", "Mo1–O(l) 2.26", "I3–C(l) 3.25"], "structure_Å": "Mo1 0.00 0.00 4.34; I2 1.56 -1.66 5.56; I3 -1.44 2.07 2.30; I4 0.47 2.15 5.76; I5 -2.24 -0.65 5.47; Mo(s) -2.77 1.01 0.03; Mo(s) 0.02 0.93 0.07; Mo(s) -0.92 3.52 -0.08; O(l) -0.35 -0.84 2.66; O(l) 1.62 0.75 2.96; C(l) -4.04 3.98 1.91"}, "notes": ["On the clean face it relaxed to MoI2* + 2 I*."], "doubts": ["Some of these results are doubtful; see the notes after them."], "notes_on_the_results": {"doubts": ["In rev-vdW-DF2 3 of 6 starts of MoI4* didn't stay as they were. The lowest of those became MoI3* + I*, 0.24 eV below the given state, which may be short-lived.", "On PET-MAD 9 of 56 starts of MoI4* broke up, so it may split where it reaches the slab, as most of those starts put it in a ready hole in the layer. Its state is only the lowest that stayed whole.", "In MoI4* one Mo–I bond is 3.25 Å, against another's 2.58, so that ligand has nearly left."]}, "run_times": ["a search for a fragment's layers with the learned potential PET-MAD (104 atoms): 2,762 s on 16 vCPUs (AMD EPYC).", "anneals by molecular dynamics, and relaxations with a learned potential, and not DFT (88 atoms): 91 s on one shared H100.", "relaxations with a learned potential, and not DFT, 2 runs (88 to 93 atoms): 1 s each on one shared H100.", "rev-vdW-DF2 relaxation of a slab in our DFT code, 10 runs (88 to 93 atoms): 81 to 1,741 s each on 16 vCPUs (AMD EPYC, Intel Xeon).", "rev-vdW-DF2 single point on a slab in our DFT code, with a search for lower electronic states, 4 runs (88 to 93 atoms): 89 to 535 s each on 16 vCPUs (AMD EPYC, Intel Xeon).", "a search for a fragment's poses with the learned potential PET-MAD (69 atoms): 410 s on 16 vCPUs (AMD EPYC).", "a search for a fragment's poses among spectators with the learned potential PET-MAD (93 atoms): 431 s on 16 vCPUs (Intel Xeon).", "r²SCAN+rVV10 single point on a slab in our DFT code, with a search for lower electronic states, 2 runs (88 to 93 atoms): 376 to 1,210 s each on 16 vCPUs (Intel Xeon).", "optB88-vdW single point on a slab in our DFT code, with a search for lower electronic states, 2 runs (88 to 93 atoms): 147 to 537 s each on 16 vCPUs (Intel Xeon).", "RPBE single point on a slab in our DFT code, with a search for lower electronic states, 2 runs (88 to 93 atoms): 59 to 266 s each on 16 vCPUs (AMD EPYC).", "rev-vdW-DF2 force constants of an adsorbate by finite differences in our DFT code (93 atoms): 896 s on 16 vCPUs (AMD EPYC)."]}